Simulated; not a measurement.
{"formula": "BaAgHgF6", "space_group": "P1", "property": "band gap", "method": {"name": "HSE06, without phonons or spin–orbit coupling, but for the values that name the coupling", "program": "dft", "known_error": "We have no test on such magnets, and in our tests on 44 magnetic insulators of 3d metals HSE06 missed the measured gap by 0.7 eV on average."}, "notes": ["The least direct gap is taken within one spin.", "HSE06's band edges were sought on its k-mesh, at points where the ground state's bands lie at or near their edges, and where its own levels pointed to a narrower gap. So a place that symmetry doesn't fix is usually taken from those bands, and is only rough.", "That is with the moments along c, and is only an estimate, since a magnet's band edges may be other states in the two methods.", "Coordinates of k are in the reciprocal axes of the conventional cell.", "The remaining notes are on the crystal's structure and ground state.", "r²SCAN can choose the wrong magnetic order, or give one to a crystal that really has none."], "caution": "The crystal's structure or ground state is in some doubt; see the notes after the results.", "values": {"band_gap_eV": 3.03, "gap_type": "between opposite spins", "valence_top_at": "zone-boundary point k = (0.5, 0, −0.5)", "conduction_bottom_at": "near k = (0.37, 0.43, −0.21)", "least_direct_gap_eV": 3.54, "least_direct_gap_at": "near k = (−0.01, 0.25, 0.29)", "band_gap_with_spin_orbit_eV": 3.01, "sizes_of_the_largest_moments_within_atomic_spheres_μB": {"Ag": 0.61, "F": 0.1}}, "structure": {"cell": {"a": 4.744, "b": 5.976, "c": 6.14, "alpha": 91.45, "beta": 111.4, "gamma": 96.02}, "sites": [["Ag", "1a", 0, 0, 0], ["Ba", "1a", 0.3286, 0.497, 0.6859], ["Hg", "1a", 0.6431, 0.9983, 0.3763], ["F", "1a", 0.389, 0.1992, 0.0051], ["F", "1a", 0.2819, 0.7332, 0.3312], ["F", "1a", 0.6387, 0.7958, 0.0334], ["F", "1a", 0.7818, 0.2789, 0.6558], ["F", "1a", 0.9233, 0.7837, 0.7001], ["F", "1a", 1.0677, 0.1747, 0.3271]], "relaxed_in": "r²SCAN", "starting_structure": "a calculated one from the Alexandria database"}, "ground_state": {"method": "r²SCAN", "program": "dft", "energy_above_hull_meV_per_atom": 68, "band_gap_eV": 1.32, "band_gap_with_spin_orbit_eV": 1.3, "magnetic_order": "ferromagnetic", "kind_of_order_is_decided_in_this_method": false}, "notes_on_the_results": {"notes": ["The valence top is in the majority spin, and the conduction bottom in the other.", "The gap with spin–orbit coupling is HSE06's, less the 0.02 eV that the coupling takes from the gap in r²SCAN on this structure.", "The remaining notes are on the crystal's structure and ground state.", "The crystal's relaxation moved far from the starting structure.", "The magnetic order is undecided, since the lowest states are too close to rank with confidence."]}, "run_times": {"this_property": ["HSE06 single point with band energies (9 atoms, 48 k-points, bands at 8 k-points, spin-polarised): 59 s on 16 vCPUs (Intel Xeon)."]}}